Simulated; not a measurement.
{"series": "direct exchange between the top two layers, as the cover changes (dopant: Sn; crystal: Si; face: (001)-2×1; strain: strained by −3.0% in its plane)", "what_changes": "the cover", "about": "These values are gathered from the members' own records, and the series may have further members that aren't given here. A pair of members is compared in the methods that have both. The methods disagree on it if two put it in opposite orders, each by more than any stated margin, and it's otherwise too close to tell if one is within that margin. Signs are counted likewise. A percentage is null where the mean size is within the margin. Agreement between methods doesn't show that they're right.", "quantities": [{"quantity": "the barrier from the lowest earlier minimum on the surface to the saddle, in eV", "methods_and_checks": ["Plane-wave PAW DFT on slabs in the DFT code, with no zero-point terms. A learned potential proposed the structures, r²SCAN+rVV10 converged them, and any other method is a single point on those. This sort of step hasn't been checked against measurements. Where 17 of our saddles' energies from the gas were set against experiments, mostly for small molecules on silicon and metals, r²SCAN+rVV10 was off by 0.38 eV on average (70% of their mean size), and too low in 16. On the same structures the error was 0.30 eV (55%) in rev-vdW-DF2, 0.28 eV (51%) in RPBE. RPBE has no dispersion term, so can put a state that dispersion binds, as it does a large adsorbed molecule, far too high. The methods' agreement is therefore also counted without it."], "members": [{"member": "Cl", "r²SCAN+rVV10": 2.43, "HSE06-D3(BJ)": 2.71, "rev-vdW-DF2": 2.14, "RPBE": 2.22}, {"member": "H", "r²SCAN+rVV10": 2.46, "HSE06-D3(BJ)": 2.52, "rev-vdW-DF2": 2.12, "RPBE": 2.15}, {"member": "none", "r²SCAN+rVV10": 0.93, "HSE06-D3(BJ)": 1.04, "rev-vdW-DF2": 0.82, "RPBE": 0.91}], "agreement": {"margin": 0.03, "all methods but RPBE": {"on_each_member's_sign": {"agree": 3, "disagree": 0}, "on_each_pair's_order": {"agree": 2, "disagree": 0, "too_close_to_tell": 1}}, "all methods": {"on_each_member's_sign": {"agree": 3, "disagree": 0}, "on_each_pair's_order": {"agree": 2, "disagree": 0, "too_close_to_tell": 1}}, "HSE06-D3(BJ) against r²SCAN+rVV10": {"on_each_member's_sign": {"agree": 3, "disagree": 0}, "on_each_pair's_order": {"agree": 2, "disagree": 0, "too_close_to_tell": 1}, "mean_difference": 0.15, "mean_absolute_difference_as_percent_of_the_mean_size": 7.7, "mean_absolute_difference_in_changes_between_members_as_percent_of_their_mean_size": 14.4}, "rev-vdW-DF2 against r²SCAN+rVV10": {"on_each_member's_sign": {"agree": 3, "disagree": 0}, "on_each_pair's_order": {"agree": 2, "disagree": 0, "too_close_to_tell": 1}, "mean_difference": -0.247, "mean_absolute_difference_as_percent_of_the_mean_size": 12.7, "mean_absolute_difference_in_changes_between_members_as_percent_of_their_mean_size": 15.0}, "RPBE against r²SCAN+rVV10": {"on_each_member's_sign": {"agree": 3, "disagree": 0}, "on_each_pair's_order": {"agree": 2, "disagree": 0, "too_close_to_tell": 1}, "mean_difference": -0.18, "mean_absolute_difference_as_percent_of_the_mean_size": 9.3, "mean_absolute_difference_in_changes_between_members_as_percent_of_their_mean_size": 19.0}}}, {"quantity": "the largest rise on the whole way from the reactants to the products, any desorption included, in eV", "methods_and_checks": ["Plane-wave PAW DFT on slabs in the DFT code, with no zero-point terms. A learned potential proposed the structures, r²SCAN+rVV10 converged them, and any other method is a single point on those. This sort of step hasn't been checked against measurements. Where 17 of our saddles' energies from the gas were set against experiments, mostly for small molecules on silicon and metals, r²SCAN+rVV10 was off by 0.38 eV on average (70% of their mean size), and too low in 16. On the same structures the error was 0.30 eV (55%) in rev-vdW-DF2, 0.28 eV (51%) in RPBE. RPBE has no dispersion term, so can put a state that dispersion binds, as it does a large adsorbed molecule, far too high. The methods' agreement is therefore also counted without it."], "members": [{"member": "Cl", "r²SCAN+rVV10": 2.43, "HSE06-D3(BJ)": 2.71, "rev-vdW-DF2": 2.14, "RPBE": 2.22}, {"member": "H", "r²SCAN+rVV10": 2.46, "HSE06-D3(BJ)": 2.52, "rev-vdW-DF2": 2.12, "RPBE": 2.15}, {"member": "none", "r²SCAN+rVV10": 0.93, "HSE06-D3(BJ)": 1.04, "rev-vdW-DF2": 0.82, "RPBE": 0.91}], "agreement": {"margin": 0.03, "all methods but RPBE": {"on_each_member's_sign": {"agree": 3, "disagree": 0}, "on_each_pair's_order": {"agree": 2, "disagree": 0, "too_close_to_tell": 1}}, "all methods": {"on_each_member's_sign": {"agree": 3, "disagree": 0}, "on_each_pair's_order": {"agree": 2, "disagree": 0, "too_close_to_tell": 1}}, "HSE06-D3(BJ) against r²SCAN+rVV10": {"on_each_member's_sign": {"agree": 3, "disagree": 0}, "on_each_pair's_order": {"agree": 2, "disagree": 0, "too_close_to_tell": 1}, "mean_difference": 0.15, "mean_absolute_difference_as_percent_of_the_mean_size": 7.7, "mean_absolute_difference_in_changes_between_members_as_percent_of_their_mean_size": 14.4}, "rev-vdW-DF2 against r²SCAN+rVV10": {"on_each_member's_sign": {"agree": 3, "disagree": 0}, "on_each_pair's_order": {"agree": 2, "disagree": 0, "too_close_to_tell": 1}, "mean_difference": -0.247, "mean_absolute_difference_as_percent_of_the_mean_size": 12.7, "mean_absolute_difference_in_changes_between_members_as_percent_of_their_mean_size": 15.0}, "RPBE against r²SCAN+rVV10": {"on_each_member's_sign": {"agree": 3, "disagree": 0}, "on_each_pair's_order": {"agree": 2, "disagree": 0, "too_close_to_tell": 1}, "mean_difference": -0.18, "mean_absolute_difference_as_percent_of_the_mean_size": 9.3, "mean_absolute_difference_in_changes_between_members_as_percent_of_their_mean_size": 19.0}}}, {"quantity": "the reaction energy, in eV", "methods_and_checks": ["Plane-wave PAW DFT on slabs in the DFT code, with no zero-point terms. A learned potential proposed the structures, r²SCAN+rVV10 converged them, and any other method is a single point on those. This sort of step hasn't been checked against measurements. Where 17 of our saddles' energies from the gas were set against experiments, mostly for small molecules on silicon and metals, r²SCAN+rVV10 was off by 0.38 eV on average (70% of their mean size), and too low in 16. On the same structures the error was 0.30 eV (55%) in rev-vdW-DF2, 0.28 eV (51%) in RPBE. RPBE has no dispersion term, so can put a state that dispersion binds, as it does a large adsorbed molecule, far too high. The methods' agreement is therefore also counted without it."], "members": [{"member": "Cl", "r²SCAN+rVV10": -0.1, "HSE06-D3(BJ)": -0.07, "rev-vdW-DF2": -0.11, "RPBE": -0.17}, {"member": "H", "r²SCAN+rVV10": -0.08, "HSE06-D3(BJ)": -0.07, "rev-vdW-DF2": -0.09, "RPBE": -0.12}, {"member": "none", "r²SCAN+rVV10": -0.83, "HSE06-D3(BJ)": -0.84, "rev-vdW-DF2": -0.87, "RPBE": -0.89}], "agreement": {"margin": 0.03, "all methods but RPBE": {"on_each_member's_sign": {"agree": 3, "disagree": 0}, "on_each_pair's_order": {"agree": 2, "disagree": 0, "too_close_to_tell": 1}}, "all methods": {"on_each_member's_sign": {"agree": 3, "disagree": 0}, "on_each_pair's_order": {"agree": 2, "disagree": 0, "too_close_to_tell": 1}}, "HSE06-D3(BJ) against r²SCAN+rVV10": {"on_each_member's_sign": {"agree": 3, "disagree": 0}, "on_each_pair's_order": {"agree": 2, "disagree": 0, "too_close_to_tell": 1}, "mean_difference": 0.01, "mean_absolute_difference_as_percent_of_the_mean_size": 5.0, "mean_absolute_difference_in_changes_between_members_as_percent_of_their_mean_size": 5.3}, "rev-vdW-DF2 against r²SCAN+rVV10": {"on_each_member's_sign": {"agree": 3, "disagree": 0}, "on_each_pair's_order": {"agree": 2, "disagree": 0, "too_close_to_tell": 1}, "mean_difference": -0.02, "mean_absolute_difference_as_percent_of_the_mean_size": 5.9, "mean_absolute_difference_in_changes_between_members_as_percent_of_their_mean_size": 4.0}, "RPBE against r²SCAN+rVV10": {"on_each_member's_sign": {"agree": 3, "disagree": 0}, "on_each_pair's_order": {"agree": 2, "disagree": 0, "too_close_to_tell": 1}, "mean_difference": -0.0567, "mean_absolute_difference_as_percent_of_the_mean_size": 16.8, "mean_absolute_difference_in_changes_between_members_as_percent_of_their_mean_size": 4.0}}}]}